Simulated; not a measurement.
{"material": "Ni₃Sn₂", "family": "compounds of solder joints and wire bonds", "design": {"compound": "Ni3Sn2", "pad": "Ni", "solder": "Sn"}, "formula": "Ni3Sn2", "started_from": "a structure of the plain compound from a list of calculated crystals, which a learned potential may have relaxed", "space_group_of_that_start": "Pnma", "method": "r²SCAN, at 0 K, with the cell and atoms relaxed and without spin–orbit coupling", "check_against_measurements": {"summary": "For plain compounds the change of volume passed its check against diffraction, where differences between two missed by 1.6 percentage points (root mean square, 106 crystals), or 2.1 for those of Fe and Co (19). Differences in the heat missed calorimetry's by 11 kJ for each mole of atoms on 44 crystals, and by 9 on 8 of Fe and Co. Young's modulus was compared with measurements on 15, one of them calculated in another structure, while Fe₃Al, tried later, gave no value. The energy above rivals is unchecked.", "properties": {"change of volume": {"bar": "met", "least_change_taken_as_resolved": "2.2 percentage points"}, "heat of reaction": {"bar": "missed, with an error in a change of 11 kJ for each mole of atoms, against a bar of 8 and 27 for predicting no change", "least_change_taken_as_resolved": "11.1 kJ/mol of atoms"}, "Young's modulus": {"bar": "missed, with an error in a ratio of a factor of 1.33, against a bar of 1.22 and 1.58 for predicting no change", "least_change_taken_as_resolved": "34%"}}}, "warnings": "The compound is in the lowest of the ordered structures that were tried, which isn't always the one that is known, and it may form only when hot or under pressure. Most measured compounds of Cu, Ni, Fe and Co give out more heat than is calculated, so a positive heat needn't mean that one doesn't form. The rivals are the elements and a list of binary compounds, calculated in the same way, with no solid solutions or ternary compounds. Phonons aren't tested.", "volume_change_on_forming_from_the_solid_elements_percent": -14.33, "heat_of_formation_kJ_per_mole_of_atoms": -25.65, "energy_above_its_rivals_kJ_per_mole_of_atoms": -3.74, "rivals_lowest_mixture_by_shares_of_the_atoms": {"Ni3Sn": 0.4, "NiSn": 0.6}, "largest_move_of_an_atom_on_relaxing_angstrom": 0.01, "largest_strain_of_the_cells_shape_percent": 0.0, "passes_the_test_of_stability": true, "test_of_stability": "On relaxing, no atom moves by over 0.6 Å and the cell's shape strains by at most 12%. The crystal also lies at most 5 kJ for each mole of atoms above its rivals, or, if the compound without additives already lies above its own rivals, at most 5 kJ more than that.", "volume_cubic_angstrom_per_atom": 14.852, "density_g_per_cm3": 9.246, "structure_before_relaxing": {"cell_angstrom": [[7.1622, 0.0, 0.0], [0.0, 5.2119, 0.0], [0.0, 0.0, 8.1908]], "symbols": ["Ni", "Ni", "Ni", "Ni", "Ni", "Ni", "Ni", "Ni", "Ni", "Ni", "Ni", "Ni", "Sn", "Sn", "Sn", "Sn", "Sn", "Sn", "Sn", "Sn"], "fractional_positions": [[0.40805, 0.75, 0.87307], [0.59195, 0.25, 0.12693], [0.73615, 0.9958, 0.87527], [0.26385, 0.4958, 0.12473], [0.76385, 0.0042, 0.37527], [0.76385, 0.4958, 0.37527], [0.26385, 0.0042, 0.12473], [0.73615, 0.5042, 0.87527], [0.23615, 0.9958, 0.62473], [0.90805, 0.75, 0.62693], [0.23615, 0.5042, 0.62473], [0.09195, 0.25, 0.37307], [0.06071, 0.75, 0.90343], [0.59639, 0.75, 0.1408], [0.40361, 0.25, 0.8592], [0.90361, 0.25, 0.6408], [0.09639, 0.75, 0.3592], [0.56071, 0.75, 0.59657], [0.93929, 0.25, 0.09657], [0.43929, 0.25, 0.40343]]}, "structure_after_relaxing": {"cell_angstrom": [[7.0932, 0.0, 0.0], [0.0, 5.1598, 0.0], [0.0, 0.0, 8.1159]], "symbols": ["Ni", "Ni", "Ni", "Ni", "Ni", "Ni", "Ni", "Ni", "Ni", "Ni", "Ni", "Ni", "Sn", "Sn", "Sn", "Sn", "Sn", "Sn", "Sn", "Sn"], "fractional_positions": [[0.40771, 0.75, 0.87244], [0.59229, 0.25, 0.12756], [0.73564, 0.99584, 0.87589], [0.26436, 0.49584, 0.12411], [0.76436, 0.00416, 0.37589], [0.76436, 0.49584, 0.37589], [0.26436, 0.00416, 0.12411], [0.73564, 0.50416, 0.87589], [0.23564, 0.99584, 0.62411], [0.90771, 0.75, 0.62756], [0.23564, 0.50416, 0.62411], [0.09229, 0.25, 0.37244], [0.0605, 0.75, 0.90369], [0.59614, 0.75, 0.14067], [0.40386, 0.25, 0.85933], [0.90386, 0.25, 0.64067], [0.09614, 0.75, 0.35933], [0.5605, 0.75, 0.59631], [0.9395, 0.25, 0.09631], [0.4395, 0.25, 0.40369]]}, "hill_moduli_GPa": {"young": 178.2, "bulk": 146.5, "shear": 68.7}, "elastic_constants_in_the_relaxed_structures_axes_GPa": [[242.8, 93.4, 103.4, 0.0, 0.0, 0.0], [93.4, 274.0, 88.7, 0.0, 0.0, 0.0], [103.4, 88.7, 232.7, 0.0, 0.0, 0.0], [0.0, 0.0, 0.0, 62.4, 0.0, 0.0], [0.0, 0.0, 0.0, 0.0, 60.9, 0.0], [0.0, 0.0, 0.0, 0.0, 0.0, 68.2]], "elasticity": "Voigt order xx, yy, zz, yz, xz, xy, with engineering shears, from stresses under strains of about 1% with the atoms relaxed. The moduli are Hill's means for random grains.", "run_times": ["r²SCAN relaxation of the cell, 2 runs (20 atoms): 129 to 450 s each on 16 vCPUs (AMD EPYC).", "r²SCAN relaxation in a strained cell, 9 runs (20 atoms): 163 to 422 s each on 16 vCPUs (AMD EPYC).", "r²SCAN bands in the DFT code (20 atoms): 32 s on 16 vCPUs (AMD EPYC)."]}